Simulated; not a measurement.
{"formula": "Cs2UOI5", "space_group": "I4mm", "property": "band gap", "method": {"name": "HSE06, without phonons or spin–orbit coupling", "program": "dft", "known_error": "We have no test on such magnets, and in our tests on four magnetic dioxides of actinides HSE06 missed the measured gap by 0.3 eV on average."}, "notes": ["Whether the gap is direct is judged in the zone of the magnetic cell, which is twice as large as the crystal's primitive cell and folds its bands.", "Spin–orbit coupling, which is left out, splits a partly filled f shell, and may change this gap markedly.", "The remaining notes are on the crystal's structure and ground state.", "The ground state's moments on uranium are the spins alone, without the orbital moments that spin–orbit coupling brings. The real moments on uranium, and their order, may be quite different, or they may vanish.", "r²SCAN+U can choose the wrong magnetic order, or give one to a crystal that really has none."], "values": {"band_gap_eV": 2.76, "gap_type": "indirect, but nearly direct", "least_direct_gap_eV": 2.77, "band_gap_with_spin_orbit_eV": null, "sizes_of_the_largest_moments_within_atomic_spheres_μB": {"U": 0.79}}, "structure": {"cell": {"a": 8.645, "c": 11.22}, "sites": [["Cs", "4b", 0, 0.5, 0], ["U", "2a", 0, 0, 0.24], ["O", "2a", 0, 0, 0.0803], ["I", "2a", 0, 0, 0.5044], ["I", "8c", 0.2495, 0.2495, 0.2498]], "relaxed_in": "r²SCAN+U (U = 1 eV on uranium)", "starting_structure": "a calculated one from the Alexandria database"}, "ground_state": {"method": "r²SCAN+U", "program": "dft", "energy_above_hull_meV_per_atom": 64, "band_gap_eV": 1.82, "band_gap_with_spin_orbit_eV": 1.49, "magnetic_order": "antiferromagnetic"}, "notes_on_the_results": {"notes": ["HSE06 with spin–orbit coupling isn't set up here for magnets. The change that the coupling makes in r²SCAN+U would leave a gap of 2.43 eV, but what it does to this partly filled shell there needn't hold in HSE06.", "The remaining notes are on the crystal's structure and ground state.", "The spins lie 8.3 Å or more apart and hardly couple, so they would be paramagnetic at all but the lowest temperatures."]}, "run_times": {"this_property": ["HSE06 single point with band energies, 2 runs (18 atoms, 8 k-points, bands at 4 k-points, spin-polarised): 4.8 to 13 min each on 32 vCPUs.", "PBEsol+U single point, 2 runs (18 atoms, 4 k-points, spin-polarised): 22 to 25 s each on 4 vCPUs (Intel Xeon).", "PBEsol+U search for the lowest filling of the orbitals (18 atoms, 4 k-points, spin-polarised, light settings): 90 s on 4 vCPUs (Intel Xeon).", "Together these used 9.7 vCPU-hours."]}}